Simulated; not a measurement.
{"formula": "SrCaCu4", "space_group": "Immm", "property": "electric field gradients and quadrupole couplings", "method": {"name": "r²SCAN", "program": "dft", "known_error": "In our tests on 74 crystals, 83 quadrupole couplings of various elements lay typically 10% from the measured ones, and within 25% four times in five, though small ones can be far off."}, "notes": ["The gradients are for atoms at rest. Vzz is the tensor's principal value of largest size. A coupling is the size of eQVzz/h, for the isotope's tabulated quadrupole moment Q (Stone, IAEA, INDC(NDS)-0833, 2021)."], "caution": "Some of these results are doubtful; see the notes after them.", "values": {"sites": {"Sr": {"Vzz_1e21_V_per_m2": -3.19, "asymmetry": 0.16, "isotope": "87Sr", "quadrupole_coupling_size_MHz": 23.6, "highest_NQR_line_MHz": 3.92}, "Ca": {"Vzz_1e21_V_per_m2": -1.22, "asymmetry": 0.24, "isotope": "43Ca", "quadrupole_coupling_size_MHz": 1.2, "highest_NQR_line_MHz": 0.257}, "Cu": {"Vzz_1e21_V_per_m2": 4.16, "asymmetry": 0.01, "Vzz_axis": "at 82° to its shortest bond (to Cu)", "isotope": "63Cu", "quadrupole_coupling_size_MHz": 22.1, "highest_NQR_line_MHz": 11.1}}}, "structure": {"cell": {"a": 4.184, "b": 7.267, "c": 8.161}, "sites": [["Sr", "2a", 0, 0, 0], ["Ca", "2c", 0.5, 0.5, 0], ["Cu", "8l", 0, 0.3335, 0.2442]], "relaxed_in": "r²SCAN", "starting_structure": "a calculated one from the Alexandria database"}, "ground_state": {"method": "r²SCAN", "program": "dft", "energy_above_hull_meV_per_atom": 57, "magnetic_order": "none"}, "notes_on_the_results": {"notes": ["Among the atoms of Cu, Vzz lies along 2 different directions.", "By Löwdin's projections, Cu's d orbitals hold 9.80 electrons, and dxy + dx²−y² − (dxz + dyz)/2 − dz² is −0.01, with z along the axis of Vzz. These counts move charge from anions to cations, so they compare only between sites with like neighbours, and to about 0.03 electron. A positive imbalance makes Vzz more positive, but uneven p orbitals, which aren't counted, often outweigh it.", "At Sr and Ca, a coarser mesh of k-points may change the gradient by up to a quarter, or by 0.04 × 10²¹ V/m² where it is small."]}, "run_times": {"this_property": ["r²SCAN single point with electric field gradients, 2 runs (6 atoms): 13 s (1,600 k-points) and 17 s (3,600 k-points) on 16 vCPUs (AMD EPYC).", "r²SCAN single point (6 atoms, 768 k-points): 24 s on 4 vCPUs (AMD EPYC).", "Together these used 9.6 vCPU-minutes."]}}